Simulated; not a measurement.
{"material": "P6₃/mmc Mo₂GaC(0001) on P6₃/mmc Pm(0001)", "family": "joints between two conductors", "design": {"substrate": "Pm", "film": "Mo2GaC", "fit": 1}, "method": "One abrupt interface between two stoichiometric slabs in vacuum, at 0 K, with the film strained to the substrate. Indices are on the axes of each space group's standard setting. Each crystal was relaxed beforehand in r²SCAN+rVV10 in VASP. The learned potential PET-MAD ranked its faces and endings, and with D3 chose the arrangement, and but for magnetic metals and some other magnets set the film's thinning and inner displacements and each slab's far face, which DFT holds as they are. r²SCAN+rVV10 in our DFT code (PAW, 480 eV, dipole correction) relaxed up to 6 Å on each side of the interface, and the same atoms of each slab alone, for up to three pairs of endings. The values are those of the pair with the highest work of separation less the cost of its two cuts, which is the potential's less what the bare slabs gain in DFT.", "check_against_measurements": {"summary": "The works were compared with published values for 30 pairs. The 6 pairs of solid elements, whose values rest on estimated surface energies, were 0.27 J/m² off (root mean square), but the 24 of a metal on a carbide, nitride or boride, mostly measured as liquid drops and then raised by 28% (the median by which the solid metals' calculated surface energies exceed their liquids' measured surface tensions), were 1.3 J/m² too high on average, and their differences hardly beat predicting none (1.15 against 1.26 J/m²). The work functions of 41 faces, nearly all of elements, were 0.31 eV off, and 0.11 eV too low on average. Works between other compounds, and the distance, are unchecked. About a fifth of the library was added after this comparison: most of its magnets, ordered alloys and semimetals, every crystal of over 24 atoms, and those with Pr, Nd or a noble gas.", "properties": {"work of separation": {"bar": "missed, with an error in a change of 1.18 J/m², against a bar of 0.45 and 1.44 for predicting no change", "least_change_taken_as_resolved": "1.45 J/m²"}, "contact potential": {"bar": "missed, with an error in a change of 0.41 eV, against a bar of 0.30 and 0.82 for predicting no change", "least_change_taken_as_resolved": "0.45 eV"}}}, "warnings": ["The 4f electrons of Pm are held in the core, as for a trivalent atom, by pslibrary's PAW files with an added f projector that was set by agreement with VASP.", "Nothing tests how far the two crystals would react in time, or whether this interface could be grown. Other faces, endings or oxygen contents can give very different values."], "caution": "Some of these results are doubtful; see the notes after them.", "substrate": {"formula": "Pm", "space_group": "P6_3/mmc", "lattice_lengths_A": [3.66, 3.66, 11.747], "face": "(0001)", "cells_in_the_ending": 1, "outer_planes_before_relaxing": "Pm, Pm at 2.9 Å", "bare_work_function_eV": 3.36}, "film": {"formula": "Mo2GaC", "space_group": "P6_3/mmc", "lattice_lengths_A": [3.046, 3.046, 13.104], "face": "(0001)", "cells_in_the_ending": 1, "outer_planes_before_relaxing": "Ga, Mo at 2.1 Å", "on_the_relaxed_bare_face": "each element's outermost atom lies at a depth of 0.0 Å for Ga, 2.1 Å for Mo and 3.3 Å for C", "note": "The lattice lengths are the unstrained crystal's, and the bare levels the strained film's.", "bare_work_function_eV": 4.65}, "fit": "13 cells of Mo₂GaC(0001) on 9 of Pm(0001), with [2-750] along [11-20], in 104.4 Å² and 140 atoms; the film is strained by +0.0% and +0.0% in the plane and +0.0% along its normal", "values": {"work_of_separation_J_per_m2": 3.59, "shortest_distance_across_A": 2.93, "contact_potential_eV": 1.29}, "standard_errors": {"work_of_separation_J_per_m2": 0.06, "contact_potential_eV": 0.05, "shortest_distance_across_A": 0.06}, "definitions": {"work_of_separation_J_per_m2": "The energy to part the interface into two relaxed slabs, with the film still strained.", "shortest_distance_across_A": "The shortest distance between an atom of the substrate and one of the film.", "contact_potential_eV": "The film's work function less the substrate's, on the bare faces that join.", "standard_errors": "Rough allowances for tied endings, a field in a slab, charge in r²SCAN's bands or a semimetal's gap on the k-mesh. They aren't statistical, and leave out the method's own error."}, "search": ["the learned potential PET-MAD, with D3's dispersion, relaxed 32 placings of 2 pairs of endings, and has a work of separation of 2.79 J/m² for this one", "Pm ends, before relaxing and in one cell of its face, in Pm, Pm at 2.9 Å", "Mo₂GaC ends, before relaxing and in one cell of its face, in Ga, Mo at 2.1 Å", "the potential has no spin, and was given La in place of Pm"], "other_endings": ["in the same DFT with Mo₂GaC ending in Mo, C at 1.2 Å, Mo at 2.3 Å, which ranks 0.10 J/m² behind: contact potential +1.39 eV and work of separation 3.48 J/m², with a bare work function of 4.75 eV for Mo₂GaC and Mo–Pm nearest across (its joined cell's furthest atom, of Pm, moved 2.17 Å; less sure, for a rearranged joined cell and a rearranged bare slab)", "another pair of endings ties with the first, in this ranking or in the potential's alone, so its values could have come first"], "bonding": "shortest distance across 2.93 Å (Ga–Pm, the film's atom first); contacts within 1.17 times their covalent radii and 0.7 Å of both atoms' shortest: Ga–Pm 37.3 per nm² at 2.93–3.44 Å", "structure": {"cell_A": [[10.981, 0.0, 0.0], [-5.491, 9.51, 0.0], [0.0, 0.0, 35.84]], "symbols": "Pm Pm Pm Pm Pm Pm Pm Pm Pm Pm Pm Pm Pm Pm Pm Pm Pm Pm Pm Pm Pm Pm Pm Pm Pm Pm Pm Pm Pm Pm Pm Pm Pm Pm Pm Pm Mo C Mo Ga Mo C Mo Ga Mo C Mo Ga Mo C Mo Ga Mo C Mo Ga Mo C Mo Ga Mo C Mo Ga Mo C Mo Ga Mo C Mo Ga Mo C Mo Ga Mo C Mo Ga Mo C Mo Ga Mo C Mo Ga Mo C Mo Ga Mo C Mo Ga Mo C Mo Ga Mo C Mo Ga Mo C Mo Ga Mo C Mo Ga Mo C Mo Ga Mo C Mo Ga Mo C Mo Ga Mo C Mo Ga Mo C Mo Ga Mo C Mo Ga Mo C Mo Ga", "substrate_atoms": 36, "positions_from_the_learned_potential_A": [[0.02, 2.11, 6.78], [-5.47, 9.5, 9.64], [1.41, 1.38, 12.94], [10.13, 0.57, 15.92], [-1.82, 5.28, 6.78], [-1.81, 3.16, 9.64], [-0.86, 4.1, 12.76], [8.41, 4.03, 16.16], [-3.65, 8.45, 6.78], [-3.64, 6.33, 9.64], [-2.61, 7.58, 12.56], [6.61, 7.17, 15.4], [3.68, 2.11, 6.78], [-1.81, 9.5, 9.64], [4.56, 1.18, 12.51], [3.33, 0.43, 16.19], [1.85, 5.28, 6.78], [1.85, 3.16, 9.64], [2.6, 4.52, 12.46], [1.26, 4.08, 16.05], [0.02, 8.45, 6.78], [0.02, 6.33, 9.64], [1.17, 7.63, 12.29], [-0.47, 6.8, 15.36], [7.34, 2.11, 6.78], [1.85, 9.5, 9.64], [8.42, 1.4, 12.75], [6.61, 0.57, 15.39], [5.51, 5.28, 6.78], [5.51, 3.16, 9.64], [6.63, 4.41, 12.76], [4.67, 3.67, 15.37], [3.68, 8.45, 6.78], [3.68, 6.33, 9.64], [4.78, 7.6, 12.73], [3.13, 7.04, 15.37], [4.23, 2.4, 29.06], [5.49, 3.62, 27.97], [3.81, 4.1, 26.73], [4.23, 2.39, 24.65], [3.81, 4.1, 22.56], [5.51, 3.62, 21.35], [4.22, 2.38, 20.29], [3.66, 5.09, 17.97], [2.11, 4.59, 29.06], [3.38, 5.81, 27.97], [1.69, 6.3, 26.73], [2.12, 4.59, 24.65], [1.67, 6.32, 22.56], [3.33, 5.78, 21.39], [2.12, 4.58, 20.14], [1.5, 6.46, 18.04], [1.27, 1.67, 29.06], [2.54, 2.89, 27.97], [0.85, 3.37, 26.73], [1.27, 1.66, 24.65], [0.86, 3.37, 22.57], [2.51, 2.89, 21.4], [1.28, 1.66, 20.17], [-0.34, 2.51, 18.14], [0.0, 6.79, 29.06], [1.27, 8.01, 27.97], [-0.42, 8.49, 26.73], [0.01, 6.78, 24.65], [-0.42, 8.51, 22.52], [1.28, 8.04, 21.35], [0.02, 6.8, 20.25], [-0.21, 8.6, 18.04], [-0.84, 3.86, 29.06], [0.42, 5.08, 27.97], [-1.26, 5.57, 26.73], [-0.84, 3.86, 24.65], [-1.29, 5.6, 22.54], [0.45, 5.08, 21.4], [-0.82, 3.86, 20.33], [-0.81, 5.31, 18.18], [9.3, 0.94, 29.06], [-0.42, 2.16, 27.97], [8.87, 2.64, 26.73], [9.3, 0.93, 24.65], [8.86, 2.64, 22.55], [-0.4, 2.13, 21.41], [9.32, 0.94, 20.18], [8.08, 1.8, 18.01], [-2.11, 8.98, 29.06], [4.65, 0.69, 27.97], [2.96, 1.18, 26.73], [-2.11, 8.98, 24.65], [2.98, 1.17, 22.55], [4.63, 0.65, 21.31], [-2.15, 8.95, 20.06], [2.79, 2.67, 18.14], [-2.95, 6.06, 29.06], [-1.69, 7.28, 27.97], [-3.37, 7.76, 26.73], [-2.95, 6.05, 24.65], [-3.35, 7.76, 22.56], [-1.72, 7.32, 21.29], [-2.95, 6.01, 20.14], [-2.53, 7.28, 17.85], [7.18, 3.13, 29.06], [8.45, 4.35, 27.97], [6.76, 4.84, 26.73], [7.19, 3.13, 24.65], [6.77, 4.83, 22.56], [8.42, 4.34, 21.34], [7.14, 3.15, 20.1], [6.38, 4.99, 18.06], [6.34, 0.2, 29.06], [7.6, 1.42, 27.97], [5.92, 1.91, 26.73], [6.34, 0.2, 24.65], [5.94, 1.9, 22.53], [7.64, 1.46, 21.32], [6.38, 0.24, 20.16], [5.51, 2.04, 18.01], [5.92, 8.25, 29.06], [-3.8, 9.47, 27.97], [0.0, 0.45, 26.73], [5.92, 8.25, 24.65], [0.02, 0.45, 22.58], [-3.76, 9.49, 21.39], [5.91, 8.26, 20.35], [-4.28, 9.34, 18.12], [5.07, 5.32, 29.06], [6.34, 6.55, 27.97], [4.65, 7.03, 26.73], [5.07, 5.32, 24.65], [4.64, 7.01, 22.58], [6.37, 6.53, 21.39], [5.05, 5.37, 20.26], [4.83, 7.47, 18.09], [2.96, 7.52, 29.06], [4.23, 8.74, 27.97], [2.54, 9.23, 26.73], [2.96, 7.52, 24.65], [2.53, 9.24, 22.54], [4.22, 8.75, 21.4], [2.98, 7.5, 20.22], [2.56, 8.85, 18.0]], "relaxed_positions_A": [[0.02, 2.11, 6.78], [-5.47, 9.5, 9.64], [1.83, 1.07, 12.73], [10.71, -0.03, 15.97], [-1.82, 5.28, 6.78], [-1.81, 3.16, 9.64], [0.01, 4.2, 12.59], [9.15, 3.25, 15.62], [-3.65, 8.45, 6.78], [-3.64, 6.33, 9.64], [-1.84, 7.45, 12.56], [7.21, 6.46, 15.44], [3.68, 2.11, 6.78], [-1.81, 9.5, 9.64], [5.42, 1.09, 12.56], [3.77, -0.15, 15.94], [1.85, 5.28, 6.78], [1.85, 3.16, 9.64], [3.64, 4.23, 12.57], [1.83, 3.42, 15.9], [0.02, 8.45, 6.78], [0.02, 6.33, 9.64], [1.82, 7.43, 12.46], [-0.02, 6.31, 15.37], [7.34, 2.11, 6.78], [1.85, 9.5, 9.64], [9.17, 1.09, 12.61], [7.2, 0.01, 15.38], [5.51, 5.28, 6.78], [5.51, 3.16, 9.64], [7.3, 4.23, 12.62], [5.42, 3.15, 15.63], [3.68, 8.45, 6.78], [3.68, 6.33, 9.64], [5.49, 7.48, 12.55], [3.62, 6.42, 15.38], [4.7, 1.82, 28.98], [5.96, 3.04, 27.88], [4.28, 3.53, 26.64], [4.7, 1.82, 24.56], [4.27, 3.54, 22.48], [5.98, 3.05, 21.3], [4.7, 1.81, 20.24], [4.08, 4.55, 17.9], [2.59, 4.02, 28.98], [3.85, 5.24, 27.88], [2.17, 5.72, 26.64], [2.59, 4.01, 24.56], [2.15, 5.73, 22.44], [3.83, 5.19, 21.27], [2.6, 3.98, 20.09], [1.91, 5.86, 17.91], [1.74, 1.09, 28.98], [3.01, 2.31, 27.88], [1.32, 2.8, 26.64], [1.75, 1.09, 24.56], [1.33, 2.79, 22.5], [2.98, 2.3, 21.33], [1.74, 1.08, 20.11], [0.12, 1.99, 18.06], [0.48, 6.21, 28.98], [1.74, 7.43, 27.88], [0.05, 7.92, 26.64], [0.48, 6.21, 24.56], [0.08, 7.92, 22.44], [1.75, 7.42, 21.23], [0.44, 6.22, 20.09], [0.3, 8.07, 17.92], [-0.37, 3.28, 28.98], [0.9, 4.51, 27.88], [-0.79, 4.99, 26.64], [-0.37, 3.28, 24.56], [-0.79, 5.01, 22.47], [0.92, 4.51, 21.29], [-0.36, 3.28, 20.26], [-0.39, 4.6, 18.0], [9.77, 0.36, 28.98], [0.05, 1.58, 27.88], [9.35, 2.06, 26.64], [9.77, 0.35, 24.56], [9.33, 2.05, 22.48], [0.07, 1.55, 21.33], [9.79, 0.39, 20.1], [8.53, 1.38, 17.89], [-1.64, 8.41, 28.98], [5.12, 0.12, 27.88], [3.43, 0.6, 26.64], [-1.63, 8.4, 24.56], [3.44, 0.59, 22.49], [5.12, 0.08, 21.28], [-1.67, 8.39, 20.08], [3.29, 2.03, 18.05], [-2.48, 5.48, 28.98], [-1.22, 6.7, 27.88], [-2.9, 7.19, 26.64], [-2.48, 5.47, 24.56], [-2.88, 7.18, 22.49], [-1.23, 6.73, 21.28], [-2.49, 5.46, 20.15], [-1.92, 6.72, 17.86], [7.66, 2.55, 28.98], [8.92, 3.77, 27.88], [7.23, 4.26, 26.64], [7.66, 2.55, 24.56], [7.23, 4.25, 22.51], [8.89, 3.77, 21.31], [7.64, 2.56, 20.11], [7.24, 4.36, 17.97], [6.81, -0.37, 28.98], [8.08, 0.85, 27.88], [6.39, 1.33, 26.64], [6.81, -0.38, 24.56], [6.42, 1.32, 22.46], [8.12, 0.85, 21.26], [6.84, -0.36, 20.09], [5.92, 1.22, 18.0], [6.39, 7.67, 28.98], [-3.33, 8.89, 27.88], [0.48, -0.13, 26.64], [6.39, 7.67, 24.56], [0.47, -0.13, 22.5], [-3.31, 8.91, 21.33], [6.39, 7.67, 20.25], [-3.65, 8.7, 18.05], [5.54, 4.75, 28.98], [6.81, 5.97, 27.88], [5.12, 6.45, 26.64], [5.55, 4.74, 24.56], [5.1, 6.44, 22.47], [6.82, 5.94, 21.32], [5.56, 4.75, 20.13], [5.36, 6.84, 17.98], [3.43, 6.94, 28.98], [4.7, 8.16, 27.88], [3.01, 8.65, 26.64], [3.43, 6.94, 24.56], [3.01, 8.63, 22.44], [4.68, 8.17, 21.28], [3.46, 6.89, 20.09], [3.07, 8.33, 17.92]], "largest_force_eV_per_A": 0.078}, "notes_on_the_results": {"warnings": ["The joined cell has rearranged, moving an atom of Ga in Mo₂GaC by 1.5 Å, and another search could end elsewhere.", "Alone, the slab of Pm has rearranged, moving an atom of Pm by 2.1 Å. Its bare levels are that slab's, and the work is measured against it."]}, "run_times": ["structure search with the learned potential PET-MAD and D3 (140 atoms): 258 s on 16 vCPUs (AMD EPYC).", "r²SCAN+rVV10 relaxation of a slab in our DFT code, 6 runs (36 to 140 atoms): 66 to 1,534 s each on 16 vCPUs (AMD EPYC, Intel Xeon).", "r²SCAN+rVV10 single point of a slab in our DFT code, 2 runs (140 atoms): 175 to 247 s each on 60 vCPUs (AMD EPYC, Intel Xeon).", "r²SCAN+rVV10 single point of a slab in our DFT code, 3 runs (36 to 104 atoms): 52 to 169 s each on 16 vCPUs (AMD EPYC)."]}